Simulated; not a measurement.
{"property": "migration barrier of a dopant or an impurity", "host": "NiSi", "host_structure": "orthorhombic", "guest": "B", "defect": "interstitial B", "definition": "The highest point of the lowest path that was found on which the guest can travel without end in at least one direction, counted from the defect's lowest form (a form is a relaxed local minimum). As for diffusion in equilibrium, the path needn't pass through that form, though a guest that starts there has to get out of it first. The guest may take a host atom's site while that atom stays beside it (within 3.3 Å for the lowest form, unless the path has a lower one, and about 4.7 Å on the way). It leaves out the energy to form the defect, and any trapping at others.", "method": "Plane-wave PAW DFT in our DFT code, on the host's r²SCAN lattice, with the supercell fixed and all atoms free. Forms were relaxed from many starts and joined by climbing-image elastic bands, in r²SCAN at 420 eV, in 96 sites with 2×2×2 k-points. In all it took 33 relaxations and 28 bands in r²SCAN. r²SCAN's barrier is from single points on the deciding structures, at 520 eV with 4×4×4 k-points. It has no spin polarisation. There is no zero-point, thermal, spin–orbit or added dispersion term.", "known_errors": "r²SCAN missed 13 measured barriers of H, C, N and O in elemental metals by 0.18 eV on average (at worst 0.60 too high). No compound was checked. The search can miss a lower form or path. A second one, with other random starts and twice the effort, moved 3 of 97 barriers by over 0.1 eV. VASP, on the same structures, came within 0.02 eV of 18 r²SCAN barriers of closed-shell defects in hosts with a gap, on average, and 0.11 at worst.", "migration_barrier_eV": {"r2SCAN": 0.94}, "r2SCAN_barrier_is_for_travel": "along [1 0 0]", "directions": {"about": "These are r²SCAN's as relaxed, and those by extent count from form A. Directions and planes are in the conventional cell, and stand for their equivalents, which together may span more dimensions than one path does. All but the lowest had a lighter search, and so are upper bounds.", "r2SCAN_barriers_by_extent_of_travel_eV": {"along [1 0 0]": 0.98, "within the (0 0 1) plane": 1.08, "in all three dimensions": 1.09}}, "path": {"about": "Structures and energies here are r²SCAN's as relaxed, before the final single points, and energies count from form A. A letter stands for all of a form's copies by symmetry, and a hop may be taken either way. Up to five of the lowest forms are listed, with those on the path. Other atoms than those named may lie well off their sites.", "forms": {"A": {"r2SCAN_energy_eV": 0.0, "is": "B between the sites. Nearest to the guest are 4 Si at 2.10 to 2.16 Å and 6 Ni at 2.10 to 2.38 Å."}, "B": {"r2SCAN_energy_eV": 0.15, "is": "B 0.6 Å from a site of Ni, with a displaced Ni atom 2.1 Å from it. Nearest to the guest are 4 Si at 2.02 to 2.16 Å and 2 Ni at 2.09 to 2.13 Å."}, "C": {"r2SCAN_energy_eV": 0.42, "is": "B between the sites. Nearest to the guest are 3 Ni at 1.89 to 1.97 Å, 2 Si at 1.99 to 2.01 Å and 1 Si at 2.22 Å."}, "D": {"r2SCAN_energy_eV": 1.28, "is": "B 0.7 Å from a site of Ni, with a displaced Ni atom 2.1 Å from it. Nearest to the guest are 3 Si at 2.00 to 2.12 Å and 2 Ni at 2.07 to 2.10 Å."}, "E": {"r2SCAN_energy_eV": 1.52, "is": "B 0.9 Å from a site of Si, with a displaced Si atom 2.0 Å from it. Nearest to the guest are 5 Ni at 1.97 to 2.42 Å, 1 Si at 2.05 Å and 1 Si at 2.33 Å."}}, "hops": [{"hop": 1, "between": ["A", "C"], "largest_moves": "B by 2.1 Å", "r2SCAN_energies_along_it_eV": [0.0, 0.42, 0.98, 0.89, 0.66, 0.45, 0.44, 0.42], "is_the_highest": true}, {"hop": 2, "between": ["A", "C"], "largest_moves": "B by 1.3 Å", "r2SCAN_energies_along_it_eV": [0.0, 0.19, 0.5, 0.46, 0.42]}], "a_sequence_of_hops_that_repeats": [1, 2], "at_the_highest_saddle": "Nearest to the guest are 2 Si at 1.90 to 1.96 Å, 3 Ni at 1.90 to 2.21 Å and 1 Si at 2.33 Å."}, "r2SCAN_as_relaxed_by_sites_in_the_supercell_eV": {"96": 0.98}, "structures": {"about": "The cells are the host's r²SCAN ones. The atoms are those within 4.5 Å of the guest, in Å from it, as r²SCAN relaxed them. The saddle needn't lie beside the lowest form.", "space_group": "Pnma (62)", "conventional_cell_ang": [[5.101, 0.0, 0.0], [0.0, 3.352, 0.0], [0.0, 0.0, 5.566]], "supercell_ang": [[0.0, 0.0, -11.131], [0.0, -10.057, -5.566], [-10.202, 0.0, -5.566]], "lowest_form": ["B 0.00 0.00 0.00", "Si 0.07 1.82 1.03", "Si 0.07 -1.83 1.03", "Ni -1.48 0.00 1.49", "Si 2.12 0.00 -0.04", "Si -0.69 0.00 -2.05", "Ni 0.95 1.59 -1.23", "Ni 0.95 -1.60 -1.23", "Ni -1.54 -1.59 -0.59", "Ni -1.54 1.59 -0.59", "Ni 1.04 0.00 2.15", "Si -3.24 0.00 0.02", "Ni 1.07 0.00 -3.41", "Si -0.61 0.00 3.72", "Si -0.62 3.33 -1.83", "Si 1.92 3.34 0.00", "Si -0.62 -3.34 -1.83", "Si 1.92 -3.34 0.00", "Ni 3.63 0.00 1.55", "Ni 3.54 -1.71 -0.58", "Ni 3.54 1.72 -0.59", "Ni -1.52 3.38 1.53", "Ni -1.52 -3.39 1.53", "Si -2.45 1.68 2.77", "Si -2.45 -1.68 2.77", "Si -2.47 -1.68 -2.81", "Si -2.47 1.68 -2.81", "Si 2.65 1.67 -2.78", "Si 2.65 -1.67 -2.78", "Si 2.66 -1.68 2.78", "Si 2.66 1.68 2.78", "Ni 1.07 -3.40 2.23", "Ni 1.07 3.40 2.23", "Ni -1.52 0.00 -4.12"], "highest_saddle": ["B 0.00 0.00 0.00", "Si -1.36 0.53 -1.21", "Ni 0.68 -1.73 -0.40", "Si 1.68 0.30 0.96", "Ni 0.54 1.95 -0.33", "Ni -1.83 -1.20 0.26", "Si -0.24 -1.35 1.88", "Ni 0.62 0.29 -2.41", "Si -0.28 2.03 1.90", "Ni -1.99 2.07 0.33", "Ni -1.85 0.34 2.43", "Ni 0.72 0.33 3.14", "Si 2.30 -1.39 -1.90", "Si -1.06 -3.07 -0.98", "Ni 3.18 -1.39 0.33", "Si 2.26 2.00 -1.86", "Si 1.62 -3.11 1.02", "Si -3.56 0.35 0.93", "Si -2.85 -1.37 -1.94", "Ni 3.15 2.00 0.32", "Ni -1.92 0.33 -3.27", "Si -1.00 3.68 -0.96", "Si -0.30 -1.37 -3.73", "Ni 0.67 -3.08 -2.51", "Si 1.54 3.65 0.90", "Ni 3.26 0.32 2.48", "Si -2.95 2.09 -1.96", "Si 4.08 0.31 -0.94", "Si -0.28 2.00 -3.73", "Ni -1.86 -3.01 2.42", "Ni 0.69 -3.03 3.14", "Ni 0.67 3.66 -2.46", "Ni 3.21 0.32 -3.12"]}, "warnings_in_any_run_including_those_set_aside": {"cutoff_below_recommended": "The cutoff of 420 eV is below the recommended 500 eV.", "neb_end_point": "The last end point is roughly 0.009 eV above its minimum, with a residual force of 0.0824 eV/Å, so the barrier from this end point is underestimated."}, "run_times": ["a stretch of the search, which is many r²SCAN relaxations and elastic bands, in our DFT code, 4 runs (97 atoms): 464 to 6,304 s each on 16 vCPUs (AMD EPYC).", "r²SCAN single point, at the higher cutoff and on the finer mesh, in our DFT code, 5 runs (97 atoms): 149 to 171 s each on 16 vCPUs (AMD EPYC)."]}